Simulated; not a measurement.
{"formula": "CuTcCl6", "space_group": "C2/m", "property": "magnetic ground state among collinear orders", "method": {"name": "r²SCAN+rVV10", "program": "dft", "known_error": "On insulators without a U in our tests, it told rightly whether a magnet has a net moment or is an antiferromagnet in 124 of 135, missed measured ordered moments by 0.4 μB on average, and gave an order to 9 of 22 that really have none. Its competing phases and elements may have used any of our builds. Put on one zero, their energies agreed within 0.13 meV per atom in nine of ten, but about one magnetic run in fifty ended in another state."}, "notes": ["The moments are spins alone, and a site's is that within a sphere whose radius is about 0.4 of its atom's shortest bond. That holds only a third to three quarters of a 4d or 5d ion's spin.", "A label such as Cl1 counts that element's sites, in the structure's order.", "r²SCAN binds monovalent Cu in halides too weakly against divalent Cu and the metal, by 0.3 to 0.5 eV for each Cu atom in our tests against measurement. So it makes the real CuCl, CuBr and CuI unstable, and halides with less Cu too stable.", "Without a U, the gap in r²SCAN+rVV10 of a compound with moments on an open d shell can be several times too narrow."], "caution": "Some of these results are doubtful; see the notes after them.", "structure": {"cell": {"a": 6.136, "b": 10.404, "c": 6.15, "beta": 112.89}, "sites": [["Cu", "2a", 0, 0, 0], ["Tc", "2d", 0, 0.5, 0.5], ["Cl", "4i", 0.2749, 0, 0.7271], ["Cl", "8j", 0.2397, 0.1548, 0.2422]], "relaxed_in": "r²SCAN+rVV10", "starting_structure": "a calculated one from the Alexandria database"}, "values": {"magnetic_order": "antiferromagnetic", "kind_of_order_is_decided_in_this_method": true, "net_moment_μB_per_formula_unit": 0.0, "site_moments_μB": {"Cu": [0.59, -0.59], "Tc": [1.97, -1.97], "Cl1": [0.1, -0.1], "Cl2": [0.11, -0.11]}, "list_of_orders": [{"order": "the ground state's order (spins opposed in none of the Cu–Tc pairs at 3.40 Å, all at 5.12 Å and half of the Cu–Cu pairs at 6.04 Å)", "energy_meV_per_magnetic_atom": -9.0}, {"order": "spins opposed in half of the Cu–Tc pairs at 3.40 Å, half at 5.12 Å and half of the Cu–Cu pairs at 6.04 Å", "energy_meV_per_magnetic_atom": -6.4}, {"order": "spins opposed in half of the Cu–Tc pairs at 3.40 Å, half at 5.12 Å and none of the Cu–Cu pairs at 6.04 Å", "energy_meV_per_magnetic_atom": -6.1}, {"order": "parallel spins", "energy_meV_per_magnetic_atom": 0}, {"order": "Cu opposed to Tc (spins opposed in all of the Cu–Tc pairs at 3.40 Å, all at 5.12 Å and none of the Cu–Cu pairs at 6.04 Å)", "energy_meV_per_magnetic_atom": 8.8}]}, "ground_state": {"method": "r²SCAN+rVV10", "program": "dft", "energy_above_hull_meV_per_atom": 24}, "notes_on_the_results": {"notes": ["By their coarse meshes of k-points, the list's energies can be several meV off.", "Spins are parallel out to 3.40 Å, and opposed in all of the Cu–Tc pairs at 5.12 Å and in half of the Cu–Cu pairs at 6.04 Å. The spins form alternating (1 1 −1) layers, 4.6 Å apart. The pairs that Cl bridges at over 140° are Cu–Cl–Tc at 5.12 Å (180°), all opposed.", "This is the lowest state found from 15 collinear starts. The list's distances and energies, per Cu or Tc atom, are from rougher runs with fewer k-points, on the structure relaxed from parallel spins. With the two compared states relaxed and with the full k-points, this state lies 9.0 meV per Cu or Tc atom below parallel spins. The list leaves out further states, from −6.1 up. In the list, the state at 0 is a metal."]}}